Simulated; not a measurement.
{"title": "Diffusion of Co through ZrSi₂, by Si vacancies", "series": ["Co in silicides, on a non-metal's site", "Guests in ZrSi₂, on the Si site"], "method": "Plane-wave PAW DFT in our DFT code, in a neutral periodic cell of the ideal crystal, of fixed size, at 0 K, with no zero-point energy or spin–orbit coupling. The learned potential PET-MAD-S 1.6 proposed starting structures, and gives none of the values. r²SCAN relaxed them with quicker settings: a 2×2×2 k-mesh, a smearing of 0.2 eV, coarser grids, larger cores for a host's late metals, and plane waves that fade out around 390 eV. r²SCAN's energies are single points at those structures, on a 5×5×5 mesh (interpolated from a coarser one) with that cutoff at 510 eV and a search for lower electronic and magnetic states, and are extrapolated from a smearing of 0.1 eV to none. PBEsol, RPBE and optB86b-vdW gave single points on the coarse mesh, with spin only where r²SCAN has moments and with those structures stretched to each one's own lattice, and take r²SCAN's correction for the mesh.", "search": "The potential found 66 forms and tried 170 paths between them. r²SCAN then made 36 relaxations, screened the saddles that could matter by single points, and made 34 climbing-image elastic bands, from bent starts. No saddle's vibrations were calculated. The search allows one vacancy, within 5.1 Å of the guest, and at most one host atom on a wrong site, so it leaves out clusters of vacancies. This is diffusion through the perfect lattice, while in a real film grain boundaries are often much faster.", "definitions": "The migration barrier is the highest saddle of the lowest path found on which the guest can travel without end, over the defect's lowest form. The pair has to travel as a whole, so the vacancy must also get round the guest, or leave it and come back. A binding energy is positive where the two attract. The activation energies are the highest saddle over the lone guest on its site, with and without the cost of making the vacancy, and hold at low temperature while few guests are paired. But where a vacancy costs less than the binding energy, most guests on these sites are paired in equilibrium, so the one with equilibrium vacancies counts from the pair, and equals the migration barrier. Clusters aren't allowed for. A guest that prefers another sort of site has to pay that difference too. A removed host atom goes to a reservoir at either of two limits. Each is where the host meets that pure element (hexagonal close-packed Zr; diamond-cubic Si) or, if that comes first, where the other element's vacancies cost nothing. Each method has its own limits, which are named as in r²SCAN. These are outer bounds, which ignore antisites, the host's other compounds and any that the guest would form. A relaxation volume is by how much the defect would swell the crystal at a fixed shape (which the bulk modulus also assumes), and directions are on the conventional cell's three axes.", "known_errors": "Against measurements, the main method's activation energies with equilibrium vacancies, taken at a pure element's chemical potential or midway between the two and not at these records' narrower limits, were 51% off on average (2.25 eV, and at worst 101% too high, for Mo in MoSi₂) for 10 cases in TiC, ZrC, NbC, NiAl, MoSi₂, TiSi₂, CoSi₂ and TiN, and 9 were too high. That misses our mark for the values. The other functionals erred alike. The cell's size and the search's limits explain a part. The rest, which wasn't tested, is probably that real samples are off stoichiometry, and diffuse by clusters of defects or along boundaries. So diffusion in a real film may be many decades faster. The barrier wasn't checked apart from the other terms. In tests, a final mesh 1.6 times as dense moved 9 barriers by 0.01 eV on average (0.4% of their size, and 0.03 eV at most), and 21 vacancies' formation energies by 0.03 eV on average (1.4% of their size, and 0.13 eV at most). Cells of twice the size moved 14 barriers by 0.09 eV on average (3.0% of their size, and 0.39 eV at most), and 12 vacancies' formation energies by 0.07 eV on average (2.3% of their size, and 0.29 eV at most). VASP in our DFT code's place moved 7 barriers by 0.01 eV on average (0.3% of their size, and 0.02 eV at most), and 4 vacancies' formation energies by 0.01 eV on average (0.3% of their size, and 0.02 eV at most). The search can miss a lower path or form. Of 53 routes that a test searched again, twice as hard and with other potentials, 4 ended with a saddle or a resting form over 0.1 eV lower, and 2 with one that much higher, by up to 23% of the barrier. Binding energies are less sure in proportion. The denser mesh moved 7 of them by 0.03 eV on average (9% of their size, and 0.06 eV at most), and the larger cells moved 10 by 0.04 eV (10%, and 0.14 eV at most).", "host": {"name": "ZrSi₂", "structure": "ZrSi₂ type (C49)", "space_group": "Cmcm (63)", "r²SCAN lattice constants, Å": [3.688, 14.868, 3.666], "r²SCAN bulk modulus, GPa": 133, "supercell": "120 sites, at least 13.93 Å from their images", "formation energy, eV per atom": {"r²SCAN": -0.66, "PBEsol": -0.76, "RPBE": -0.63, "optB86b-vdW": -0.67}, "r²SCAN mean Bader charges, e": {"Zr": 1.44, "Si": -0.72}, "r²SCAN chemical potentials, in eV from the pure elements'": {"Zr-rich (where Si vacancies cost nothing)": {"Zr": -0.4, "Si": -0.79}, "Si-rich": {"Zr": -1.99, "Si": 0.0}}}, "values": {"migration barrier, eV": {"PBEsol": 2.13, "RPBE": 1.96, "optB86b-vdW": 2.0}, "vacancy's formation energy, eV": {"against pure Si": {"r²SCAN": 0.79, "PBEsol": 1.18, "RPBE": 0.83, "optB86b-vdW": 1.02}, "Zr-rich (where Si vacancies cost nothing)": {"r²SCAN": 0.0, "PBEsol": 0.04, "RPBE": 0.0, "optB86b-vdW": 0.02}, "Si-rich": {"r²SCAN": 0.79, "PBEsol": 1.18, "RPBE": 0.83, "optB86b-vdW": 1.02}}, "activation energy with equilibrium vacancies, eV": {"Zr-rich (where Si vacancies cost nothing)": {"PBEsol": 2.13, "RPBE": 1.96, "optB86b-vdW": 2.0}, "Si-rich": {"PBEsol": 2.46, "RPBE": 1.96, "optB86b-vdW": 2.27}}, "the path's highest hop that moves the guest": {"in which": "the guest moves 2.17 Å", "its top over the lowest pair, eV": {"PBEsol": 2.13, "RPBE": 1.96, "optB86b-vdW": 2.0}}, "directions": "That barrier is for travel along [0 0 1] or any equivalent. A vacancy that goes further than 5.1 Å from the guest wasn't tried, and might open more directions at that barrier.", "migration barrier within the (0 1 0) plane or any equivalent (an upper bound), eV": {"r²SCAN": 2.29, "PBEsol": 2.32, "RPBE": 2.15, "optB86b-vdW": 2.16}, "migration barrier in all three dimensions (an upper bound), eV": {"r²SCAN": 2.47, "PBEsol": 2.48, "RPBE": 2.26, "optB86b-vdW": 2.39}}, "rates": {"about": "Each is log₁₀ of a rate in s⁻¹, as ν exp(−E/kT) with that functional's energy. ν is 4.5 THz, the frequency in a sine-shaped well of the limiting hop's r²SCAN height, length and mass. That leaves out the entropy and the number of equivalent hops, which can add two or more decades, and an error of 0.1 eV is 0.75 decades at 400 °C.", "one pair's passages over the highest saddle": {"100 °C": {"r²SCAN": -14.5, "PBEsol": -16.2, "RPBE": -13.8, "optB86b-vdW": -14.3}, "400 °C": {"r²SCAN": -2.4, "PBEsol": -3.3, "RPBE": -2.0, "optB86b-vdW": -2.3}, "800 °C": {"r²SCAN": 3.2, "PBEsol": 2.6, "RPBE": 3.5, "optB86b-vdW": 3.3}}}, "the lowest form, in r²SCAN": {"form": "The guest lies off the sites, 1.99 Å from the nearest. Empty sites: Si (4.3 Å from the guest), Si (4.3 Å from the guest).", "guest's nearest atoms' distances, Å": {"Si": [2.2, 2.2, 2.21, 2.22, 2.24]}, "guest's Bader charge, e": -1.24, "guest's Bader volume, Å³": 13.7, "guest's moment, μB": 0.0, "relaxation volume, Å³": -1.7, "atoms around the guest (x y z from it, Å)": "Si -0.01 -0.81 2.04; Si 2.04 -0.82 -0.01; Si 0.00 -0.77 -2.07; Si -2.08 -0.77 -0.01; Si -0.06 2.24 -0.02; Zr 0.00 -2.91 -0.01; Zr 1.85 1.36 -1.82; Zr 1.84 1.36 1.84; Zr -1.85 1.36 -1.86; Zr -1.84 1.36 1.88"}, "the highest saddle, in r²SCAN": {"on a hop in which": "the guest moves 2.17 Å", "guest's nearest atoms' distances, Å": {"Si": [2.32, 2.32, 2.65, 2.98], "Zr": [2.65, 2.65, 3.0]}, "guest's Bader charge, e": -0.25, "guest's Bader volume, Å³": 15.3, "guest's moment, μB": 1.72, "relaxation volume, Å³": -2.3, "atoms around the guest (x y z from it, Å)": "Si -1.94 -0.66 1.10; Si 1.94 -0.66 1.10; Si 0.00 2.52 0.82; Zr -2.00 1.56 -0.76; Zr 2.00 1.56 -0.76; Si 0.00 -0.60 2.92; Zr 0.00 -2.78 1.14; Si -1.82 -0.59 -2.51; Si 1.82 -0.59 -2.51; Si 0.00 2.56 -2.35"}, "path": {"about": "Energies here are r²SCAN's with the quicker settings, over form A, which is the lowest with the final ones. These hops can be repeated without end, and each round advances the guest by 3.67 Å along [0 0 1] on average.", "forms": {"A": {"energy, eV": 0.0, "form": "The guest lies off the sites, 1.99 Å from the nearest. Empty sites: Si (4.3 Å from the guest), Si (4.3 Å from the guest)."}, "B": {"energy, eV": 0.17, "form": "Empty sites: Si (4.1 Å from the guest), Si (4.3 Å from the guest)."}, "C": {"energy, eV": 1.04, "form": "The guest lies off the sites, 1.98 Å from the nearest. Empty sites: Si (2.2 Å from the guest), Si (4.3 Å from the guest)."}, "D": {"energy, eV": 0.7, "form": "The guest lies off the sites, 1.96 Å from the nearest. Empty sites: Si (2.1 Å from the guest), Si (4.3 Å from the guest)."}, "E": {"energy, eV": 0.75, "form": "The guest lies off the sites, 1.95 Å from the nearest. Empty sites: Si (2.1 Å from the guest), Si (4.3 Å from the guest)."}, "F": {"energy, eV": 0.81, "form": "The guest lies off the sites, 2.0 Å from the nearest. Empty sites: Si (2.1 Å from the guest), Si (4.1 Å from the guest)."}, "G": {"energy, eV": 1.33, "form": "The guest is on a site of Si, 0.22 Å from its centre. Empty site: Si (4.7 Å from the guest)."}}, "hops": [{"from": "A", "to": "B", "in which": "an atom of Si moves 1.85 Å", "top, eV": 0.47}, {"from": "B", "to": "C", "in which": "an atom of Si moves 1.91 Å", "top, eV": 1.27}, {"from": "C", "to": "B", "in which": "an atom of Si moves 1.91 Å", "top, eV": 1.27}, {"from": "B", "to": "A", "in which": "an atom of Si moves 1.85 Å", "top, eV": 0.47}, {"from": "A", "to": "D", "in which": "an atom of Si moves 3.23 Å", "top, eV": 1.6}, {"from": "D", "to": "E", "in which": "an atom of Si moves 2.73 Å", "top, eV": 1.51}, {"from": "E", "to": "F", "in which": "an atom of Si moves 1.71 Å", "top, eV": 1.03}, {"from": "F", "to": "G", "in which": "the guest moves 2.17 Å", "top, eV": 1.98}, {"from": "G", "to": "F", "in which": "the guest moves 2.17 Å", "top, eV": 1.98}, {"from": "F", "to": "E", "in which": "an atom of Si moves 1.71 Å", "top, eV": 1.03}, {"from": "E", "to": "D", "in which": "an atom of Si moves 2.73 Å", "top, eV": 1.51}, {"from": "D", "to": "A", "in which": "an atom of Si moves 3.23 Å", "top, eV": 1.6}]}, "run_times": ["r²SCAN relaxation of the perfect supercell, in our DFT code (120 atoms): 83 s on 16 vCPUs (AMD EPYC).", "r²SCAN single points at the full cutoff, on the fine mesh with a search for lower electronic states, and on the coarse mesh, in our DFT code, 11 runs (119 to 120 atoms): 26 to 42 s each on one H100.", "single points in PBEsol, RPBE, optB86b-vdW, in our DFT code, 4 runs (119 to 120 atoms): 12 to 161 s each on one H100.", "relaxations of a reference crystal or molecule in each functional, in our DFT code, 8 runs (2 to 8 atoms): 6 to 105 s each on 8 vCPUs (AMD EPYC, AMD EPYC 9755).", "a search for forms and paths with the learned potential PET-MAD-S 1.6, which only proposes structures (119 atoms): 1,435 s on 8 vCPUs (Intel Xeon).", "a stretch of the search for the lowest path, which is many r²SCAN relaxations and elastic bands, in our DFT code (119 atoms): 2,403 s on one H100.", "a search for single sites' forms with the learned potential PET-MAD-S 1.6, which only proposes structures, 2 runs (119 to 120 atoms): 291 to 481 s each on 4 vCPUs (AMD EPYC, Intel Xeon).", "r²SCAN relaxations of one site, in our DFT code, 2 runs (119 to 120 atoms): 427 to 1,183 s each on 8 vCPUs (AMD EPYC, AMD EPYC 9755)."]}